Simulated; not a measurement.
{"formula": "Ba2Ca(VO)2(PO4)4", "space_group": "Pc", "property": "electric field gradients and quadrupole couplings", "method": {"name": "r²SCAN", "program": "dft", "known_error": "In our tests on 74 crystals, 83 quadrupole couplings of various elements lay typically 10% from the measured ones, and within 25% four times in five, though small ones can be far off."}, "notes": ["The gradients are for atoms at rest. Vzz is the tensor's principal value of largest size. A coupling is the size of eQVzz/h, for the isotope's tabulated quadrupole moment Q (Stone, IAEA, INDC(NDS)-0833, 2021). A site's number counts its element's sites in the structure's order.", "The remaining notes are on the crystal's structure and ground state.", "In our tests on thirteen oxides of pentavalent V, the gap in r²SCAN was from 13% narrower than the measured one to 30% wider, and more often wider."], "caution": "Some of these results are doubtful; see the notes after them.", "structure": {"cell": {"a": 7.269, "b": 7.04, "c": 14.426, "beta": 103.04}, "sites": [["Ba", "2a", 0, 0.0145, 0], ["Ba", "2a", 0.2445, 0.4687, 0.1469], ["Ca", "2a", 0.4561, 0.2752, 0.922], ["V", "2a", 0.4679, 0.2271, 0.4059], ["V", "2a", 0.7904, 0.2692, 0.7437], ["P", "2a", 0.0886, 0.4711, 0.3793], ["P", "2a", 0.1794, 0.0453, 0.769], ["P", "2a", 0.4982, 0.0338, 0.5797], ["P", "2a", 0.7574, 0.467, 0.5759], ["O", "2a", 0.1507, 0.3624, 0.947], ["O", "2a", 0.1622, 0.0976, 0.191], ["O", "2a", 0.2811, 0.0347, 0.3707], ["O", "2a", 0.2874, 0.2262, 0.761], ["O", "2a", 0.2844, 0.4061, 0.3544], ["O", "2a", 0.347, 0.1863, 0.5537], ["O", "2a", 0.4243, 0.1675, 0.0728], ["O", "2a", 0.575, 0.2139, 0.3234], ["O", "2a", 0.5998, 0.4296, 0.4833], ["O", "2a", 0.6065, 0.0472, 0.4931], ["O", "2a", 0.6425, 0.074, 0.6725], ["O", "2a", 0.6496, 0.4535, 0.6602], ["O", "2a", 0.6969, 0.275, 0.8345], ["O", "2a", 0.8383, 0.3411, 0.0647], ["O", "2a", 0.9012, 0.3062, 0.6026], ["O", "2a", 0.9756, 0.4618, 0.7799], ["O", "2a", 0.9784, 0.0934, 0.7861], ["O", "2a", 0.9935, 0.3122, 0.417]], "relaxed_in": "r²SCAN", "starting_structure": "a calculated one from the Materials Project"}, "values": {"sites": {"Ba1": {"Vzz_1e21_V_per_m2": -12.3, "asymmetry": 0.42, "isotope": "137Ba", "quadrupole_coupling_size_MHz": 70.5, "highest_NQR_line_MHz": 36.2}, "Ba2": {"Vzz_1e21_V_per_m2": -11.5, "asymmetry": 0.53, "isotope": "137Ba", "quadrupole_coupling_size_MHz": 65.5, "highest_NQR_line_MHz": 34.3}, "Ca": {"Vzz_1e21_V_per_m2": -2.32, "asymmetry": 0.94, "isotope": "43Ca", "quadrupole_coupling_size_MHz": 2.29, "highest_NQR_line_MHz": 0.444}, "V1": {"Vzz_1e21_V_per_m2": 1.92, "asymmetry": 0.64, "Vzz_axis": "at 73° to its shortest bond (to O)", "isotope": "51V", "quadrupole_coupling_size_MHz": 2.41, "highest_NQR_line_MHz": 0.494}, "V2": {"Vzz_1e21_V_per_m2": -1.43, "asymmetry": 0.87, "Vzz_axis": "at 88° to its shortest bond (to O)", "isotope": "51V", "quadrupole_coupling_size_MHz": 1.79, "highest_NQR_line_MHz": 0.353}, "P1": {"Vzz_1e21_V_per_m2": -5.29, "asymmetry": 0.88}, "P2": {"Vzz_1e21_V_per_m2": -5.23, "asymmetry": 0.52}, "P3": {"Vzz_1e21_V_per_m2": 5.06, "asymmetry": 0.56}, "P4": {"Vzz_1e21_V_per_m2": -4.53, "asymmetry": 0.61}, "O1": {"Vzz_1e21_V_per_m2": 7.53, "asymmetry": 0.06, "isotope": "17O", "quadrupole_coupling_size_MHz": 4.66, "highest_NQR_line_MHz": 1.4}, "O2": {"Vzz_1e21_V_per_m2": 7.82, "asymmetry": 0.33, "isotope": "17O", "quadrupole_coupling_size_MHz": 4.84, "highest_NQR_line_MHz": 1.42}, "O3": {"Vzz_1e21_V_per_m2": 8.91, "asymmetry": 0.41, "isotope": "17O", "quadrupole_coupling_size_MHz": 5.51, "highest_NQR_line_MHz": 1.6}, "O4": {"Vzz_1e21_V_per_m2": 7.88, "asymmetry": 0.14, "isotope": "17O", "quadrupole_coupling_size_MHz": 4.87, "highest_NQR_line_MHz": 1.46}, "O5": {"Vzz_1e21_V_per_m2": 8.23, "asymmetry": 0.2, "isotope": "17O", "quadrupole_coupling_size_MHz": 5.1, "highest_NQR_line_MHz": 1.52}, "O6": {"Vzz_1e21_V_per_m2": 7.66, "asymmetry": 0.34, "isotope": "17O", "quadrupole_coupling_size_MHz": 4.74, "highest_NQR_line_MHz": 1.39}, "O7": {"Vzz_1e21_V_per_m2": 7.99, "asymmetry": 0.09, "isotope": "17O", "quadrupole_coupling_size_MHz": 4.94, "highest_NQR_line_MHz": 1.48}, "O8": {"Vzz_1e21_V_per_m2": -2.69, "asymmetry": 0.11, "isotope": "17O", "quadrupole_coupling_size_MHz": 1.66, "highest_NQR_line_MHz": 0.498}, "O9": {"Vzz_1e21_V_per_m2": 9.71, "asymmetry": 0.47, "isotope": "17O", "quadrupole_coupling_size_MHz": 6.01, "highest_NQR_line_MHz": 1.74}, "O10": {"Vzz_1e21_V_per_m2": 6.53, "asymmetry": 0.54, "isotope": "17O", "quadrupole_coupling_size_MHz": 4.04, "highest_NQR_line_MHz": 1.15}, "O11": {"Vzz_1e21_V_per_m2": 9.8, "asymmetry": 0.14, "isotope": "17O", "quadrupole_coupling_size_MHz": 6.06, "highest_NQR_line_MHz": 1.81}, "O12": {"Vzz_1e21_V_per_m2": 7.32, "asymmetry": 0.85, "isotope": "17O", "quadrupole_coupling_size_MHz": 4.53, "highest_NQR_line_MHz": 1.23}, "O13": {"Vzz_1e21_V_per_m2": -1.05, "asymmetry": 0.22, "isotope": "17O", "quadrupole_coupling_size_MHz": 0.648, "highest_NQR_line_MHz": 0.193}, "O14": {"Vzz_1e21_V_per_m2": 7.56, "asymmetry": 0.23, "isotope": "17O", "quadrupole_coupling_size_MHz": 4.68, "highest_NQR_line_MHz": 1.39}, "O15": {"Vzz_1e21_V_per_m2": 7.78, "asymmetry": 0.25, "isotope": "17O", "quadrupole_coupling_size_MHz": 4.82, "highest_NQR_line_MHz": 1.43}, "O16": {"Vzz_1e21_V_per_m2": 9.58, "asymmetry": 0.46, "isotope": "17O", "quadrupole_coupling_size_MHz": 5.93, "highest_NQR_line_MHz": 1.71}, "O17": {"Vzz_1e21_V_per_m2": 8.9, "asymmetry": 0.38, "isotope": "17O", "quadrupole_coupling_size_MHz": 5.51, "highest_NQR_line_MHz": 1.61}, "O18": {"Vzz_1e21_V_per_m2": 7.48, "asymmetry": 0.18, "isotope": "17O", "quadrupole_coupling_size_MHz": 4.63, "highest_NQR_line_MHz": 1.38}}}, "ground_state": {"method": "r²SCAN", "program": "dft", "energy_above_hull_meV_per_atom": 16, "magnetic_order": "none"}, "notes_on_the_results": {"notes": ["By Löwdin's projections, V1's d orbitals hold 3.19 electrons, and dxy + dx²−y² − (dxz + dyz)/2 − dz² is +0.15, with z along the axis of Vzz; V2's d orbitals hold 3.15 electrons, and dxy + dx²−y² − (dxz + dyz)/2 − dz² is +0.07, with z along the axis of Vzz. These counts move charge from anions to cations, so they compare only between sites with like neighbours, and to about 0.03 electron. A positive imbalance makes Vzz more positive, but uneven p orbitals, which aren't counted, often outweigh it.", "Where the asymmetry is near 1, Vzz's sign and axis say little."]}, "run_times": {"this_property": ["r²SCAN single point with electric field gradients (54 atoms, 60 k-points): 58 s on 16 vCPUs (AMD EPYC).", "r²SCAN single point (54 atoms, 60 k-points): 78 s on 16 vCPUs (AMD EPYC).", "Together these used 36 vCPU-minutes."]}}